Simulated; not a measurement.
{"subject": "Diffusion of one Cu adatom on bare α-Al₂O₃(0001)", "series": ["Adatoms on bare α-Al₂O₃(0001), in which the adatom changes", "Cu adatoms on bare faces of compounds and semiconductors, in which the substrate changes"], "substrate": "The cell has Al₅₆O₈₄ and one adatom, in 12.58 × 12.58 Å at 120°, and is 22.3 Å high. The slab was cut from the bulk crystal, with 4 Al–O₃–Al layers, of which the lowest is held. Its back is bare. Its lattice constants are r²SCAN+rVV10's. The clean slab was relaxed in each semilocal method, also from one random shake, which found nothing lower by over 0.02 eV.", "method": {"r²SCAN+rVV10": "Plane-wave PAW in the DFT code, with a cutoff of 570 eV (the middle of a smooth one), 2 × 2 k-points centred on Γ, Gaussian smearing of 0.01 eV extrapolated to zero, and a dipole correction. Spin is collinear, with a free moment. Each site and saddle is converged to 0.03 eV/Å on DFT's own forces, and each saddle's DFT curvature along its path is negative or nearly zero, unless a doubt says otherwise. Forces had an SCF tolerance of 1e-6 eV an atom, which is looser than the default. Each energy had the default, and the program's search for lower electronic states.", "rev-vdW-DF2": "Converged in the same way in the same cell, with a cutoff of 510 eV. Its points began at r²SCAN+rVV10's, and it had no search of its own for other sites or paths.", "PBEsol": "Converged in the same way in the same cell, with a cutoff of 510 eV. r²SCAN+rVV10's points didn't give its barriers, so it had a search of its own, from those paths.", "HSE06+D3(BJ)": "Single points on r²SCAN+rVV10's structures, at 510 eV, with the search for lower electronic states. D3 has its published weights, under which its coefficients can jump along a path, so the barriers are HSE06's without it. Only each route's highest saddle was repeated.", "search": "The learned potential PET-MAD-S v1.6.0 and then PET-OMat-S v1.0.0, corrected to this case's 71 r²SCAN+rVV10 points, proposed the structures. From 11 unlike places it found 1 site and traced 2 paths between sites. Exchange with the surface's atoms isn't covered. Every energy here is DFT's, but which sites a saddle joins, and the stability of each point in other directions, rest on that corrected potential. Routes that stop at a minimum beneath the surface weren't sought.", "left_out": "The energies have no zero-point or thermal part, and no spin–orbit coupling. The cell is neutral, and the surface has no defects but those named."}, "known_errors": ["Against 87 measured barriers on flat faces, mostly of metals, r²SCAN+rVV10's median error is 26% (0.08 eV), more often too high than too low, which misses our mark of 20%. Between cases that share an adatom or a substrate and differ by over 0.1 eV, it has the right order in 169 of 186 pairs, with a mean error of 47% of the mean difference. The measurements have errors too, and those of different laboratories sometimes differ severalfold. Only 9 of them aren't on metals (Ge(001), Si(001), TiO2(110), graphene), and there the median error is 31% (0.09 eV), or 26% in PBEsol.", "Against 26 measured adsorption energies of metal atoms, nearly all on metals, r²SCAN+rVV10's median error is 26% (0.53 eV; always guessing the measured median gives 15%), and it binds too strongly in 21. That misses our mark of 10%.", "A harder search from other starts, begun on another potential, was made for 19 random cases of this sort (4 slower ones, on the less symmetric faces above all, had not ended, and may do worse). It changed 1 of 18 barriers by over 0.03 eV (+0.12 eV), and 3 more had a value in only one of the searches. Rearranged structures are only met by chance, and it met one over 0.1 eV below the usual search's lowest in 4 of those cases. In one its lowest site was 0.1 eV (3%) lower.", "Thicker or wider slabs of this sort weren't tried with an adatom."], "meanings": "An adsorption energy is from the clean slab and the free atom, and is negative where the atom binds. A barrier for hopping is the highest saddle on the lowest route that was found from the adatom's lowest site to a copy of it, less that site's energy. A structure counts as rearranged, and not as a site, if an atom of the slab has left its place, or if the adatom lies over 2 Å below where it would touch the slab from above (by covalent radii).", "energies_eV": {"barrier for hopping, in the easiest direction": {"r²SCAN+rVV10": 0.245, "rev-vdW-DF2": 0.202, "PBEsol": 0.229, "HSE06": 0.192}, "adsorption energy": {"r²SCAN+rVV10": -1.406, "rev-vdW-DF2": -1.067, "PBEsol": -1.204, "HSE06+D3(BJ)": -1.068}}, "agreement_between_methods": ["The barrier for hopping spans 0.053 eV among these 4 methods, or 24% of their mean size.", "The adsorption energy spans 0.339 eV among these 4 methods, or 29% of their mean size.", "They agree on the sign of each energy that more than one of them gives."], "rates_per_second": {"about": "At 25, 100, 250 and 400 °C, for crossing one copy of that saddle from the site that its barrier counts from, by transition-state theory with no tunnelling or recrossing. Every method takes r²SCAN+rVV10's prefactors, which treat the adatom alone, on a held slab, as a quantum harmonic oscillator. The prefactors haven't been checked against measurements, and an error of 0.1 eV in a barrier changes a rate 49-fold at 25 °C and 5.6-fold at 400 °C.", "hopping, in the easiest direction": {"prefactor": "1.8e12, 1.8e12, 1.8e12, 1.8e12 (from vibrations of 1.6, 2.9 and 5.3 THz at the site, and 2.8 and 4.7 THz across the saddle)", "r²SCAN+rVV10": "1.3e8, 9.0e8, 8.0e9, 2.7e10", "rev-vdW-DF2": "7.1e8, 3.4e9, 2.1e10, 5.6e10", "PBEsol": "2.5e8, 1.5e9, 1.1e10, 3.5e10", "HSE06": "1.0e9, 4.7e9, 2.6e10, 6.7e10", "fastest_over_slowest": "7.9, 5.2, 3.2, 2.5"}}, "routes_in_r²SCAN+rVV10": {"barrier for hopping, in the easiest direction": "Routes of this height span the whole plane. On the corrected potential one of them has 2 moves, of 3.6 and 1.1 Å, and advances by (3.6, 3.1) Å."}, "sites_and_saddles_in_r²SCAN+rVV10": {"lowest site": {"nearest_neighbours_A": "1 O at 2.03, 1 O at 2.23, 1 Al at 2.41", "height_over_the_clean_slab's_outermost_atom_A": 1.52, "most_displaced_atom_of_the_slab": "Al, by 0.37 Å", "adatom's_Bader_charge_e": 0.06, "adatom's_Hirshfeld_moment_muB": 0.58, "cell's_moment_muB": 1.0, "highest_filled_and_lowest_empty_level_at_the_sampled_k_points_from_the_vacuum_eV": {"r²SCAN+rVV10": [-4.38, -2.93], "HSE06+D3(BJ)": [-4.45, -2.52]}, "atoms_around_the_adatom_A": "Cu 0.00 0.00 0.00; O 0.20 1.04 -1.74; O -0.69 -1.36 -1.63; Al -1.35 1.64 -1.15; O 1.85 -0.97 -1.64; Al 0.47 -0.43 -2.90; O -2.60 0.60 -1.70; Al -0.43 -3.04 -1.55; Al -2.22 -0.93 -2.53; Al 3.18 0.08 -1.55; Al 1.36 2.16 -2.55; O 2.87 1.73 -1.67; O -1.59 3.26 -1.65; O -1.11 -0.01 -3.84; O 0.97 3.67 -1.65; O 1.15 -3.62 -1.66"}, "saddle of the hop": {"energy_over_the_lowest_site_eV": 0.245, "nearest_neighbours_A": "1 O at 2.13, 1 O at 2.32, 1 Al at 2.38, 1 Al at 2.83", "height_over_the_clean_slab's_outermost_atom_A": 1.64, "most_displaced_atom_of_the_slab": "Al, by 0.34 Å", "adatom's_Bader_charge_e": 0.02, "adatom's_Hirshfeld_moment_muB": 0.61, "cell's_moment_muB": 1.0, "highest_filled_and_lowest_empty_level_at_the_sampled_k_points_from_the_vacuum_eV": {"r²SCAN+rVV10": [-4.53, -3.09], "HSE06+D3(BJ)": [-4.59, -2.66]}, "adatom's_rough_share_of_the_motion_along_the_path": 0.92, "atoms_around_the_adatom_A": "Cu 0.00 0.00 0.00; O -0.75 0.84 -1.81; O 1.09 -1.10 -1.73; Al 0.53 1.92 -1.30; Al -0.40 -0.69 -2.72; O -1.50 -1.78 -1.78; O 2.05 1.32 -1.83; Al 1.40 -2.77 -1.67; Al -3.10 -1.22 -1.66; Al 2.29 -0.15 -2.94; O -3.36 0.45 -1.79; Al -2.19 1.39 -2.94; O 0.23 3.53 -1.78; O 0.72 0.25 -3.96; O -2.41 2.85 -1.78; O 3.68 -0.72 -1.78"}}, "in_the_other_searches": {"PBEsol": {"lowest site": {"nearest_neighbours_A": "1 O at 2.00, 1 O at 2.33, 1 Al at 2.41", "size_of_the_adatom's_moment_muB": 0.55}, "saddle of the easiest hop": {"nearest_neighbours_A": "1 O at 2.14, 1 O at 2.32, 1 Al at 2.37, 1 Al at 2.84", "size_of_the_adatom's_moment_muB": 0.6}}}, "clean_surface": {"band_edges_on_a_Γ_centred_3x3_mesh_from_the_vacuum_eV": {"r²SCAN+rVV10": [-6.64, -1.28], "HSE06+D3(BJ)": [-7.36, -1.19]}, "the_same_at_the_k_points_of_the_adatom's_runs,_which_can_miss_the_edges": {"r²SCAN+rVV10": [-6.65, -1.28], "HSE06+D3(BJ)": [-7.36, -1.19]}}, "free_atom": {"moment_muB": {"r²SCAN+rVV10": 1.0, "rev-vdW-DF2": 1.0, "PBEsol": 1.0, "HSE06+D3(BJ)": 1.0}}, "run_times": ["r²SCAN+rVV10 relaxation of a clean slab (140 atoms): 122 s on 16 vCPUs (AMD EPYC).", "search for sites and paths on the learned potential PET-MAD-S v1.6.0 (141 atoms): 345 s on 16 vCPUs (AMD EPYC).", "r²SCAN+rVV10 single points that steer the search in the DFT code, 22 runs (141 atoms): 134 to 855 s each on 16 vCPUs (AMD EPYC, AMD EPYC 9755, Intel Xeon).", "search for sites and paths on the learned potential PET-OMat-S v1.0.0, corrected to the DFT points so far, 7 runs (141 atoms): 196 to 14,947 s each on 16 vCPUs (AMD EPYC, Intel Xeon).", "r²SCAN+rVV10 points that settle a minimum, and its search for lower states, in the DFT code, 2 runs (141 atoms): 603 to 844 s each on 16 vCPUs (AMD EPYC, Intel Xeon).", "r²SCAN+rVV10 points that settle a saddle, and its search for lower states, in the DFT code, 2 runs (141 atoms): 599 to 974 s each on 16 vCPUs (AMD EPYC, Intel Xeon).", "r²SCAN+rVV10 single point of a clean slab, with the search for lower states, in the DFT code (140 atoms): 86 s on 16 vCPUs (AMD EPYC).", "r²SCAN+rVV10 states of a free atom in the DFT code (1 atoms): 40 s on 8 vCPUs (AMD EPYC).", "r²SCAN+rVV10 single point of a clean slab, for its band edges, in the DFT code (140 atoms): 7 s on one H200.", "r²SCAN+rVV10 single points for the adatom's vibrations in the DFT code, 2 runs (141 atoms): 711 to 712 s each on 16 vCPUs (Intel Xeon).", "rev-vdW-DF2 relaxation of a clean slab, 2 runs (140 atoms): 38 to 156 s each on 16 vCPUs (AMD EPYC).", "rev-vdW-DF2 single point of a clean slab, with the search for lower states, in the DFT code (140 atoms): 111 s on 16 vCPUs (AMD EPYC).", "rev-vdW-DF2 states of a free atom in the DFT code (1 atoms): 20 s on 8 vCPUs (AMD EPYC).", "rev-vdW-DF2 points that settle a minimum, and its search for lower states, in the DFT code (141 atoms): 551 s on 16 vCPUs (Intel Xeon).", "rev-vdW-DF2 points that settle a saddle, and its search for lower states, in the DFT code, 2 runs (141 atoms): 825 to 1,030 s each on 16 vCPUs (Intel Xeon).", "PBEsol relaxation of a clean slab, 2 runs (140 atoms): 20 to 128 s each on 16 vCPUs (AMD EPYC).", "PBEsol single point of a clean slab, with the search for lower states, in the DFT code (140 atoms): 84 s on 16 vCPUs (AMD EPYC).", "PBEsol states of a free atom in the DFT code (1 atoms): 11 s on 8 vCPUs (AMD EPYC).", "PBEsol points that settle a minimum, and its search for lower states, in the DFT code, 2 runs (141 atoms): 130 to 539 s each on 16 vCPUs (AMD EPYC, Intel Xeon).", "PBEsol points that settle a saddle, and its search for lower states, in the DFT code, 4 runs (141 atoms): 239 to 1,103 s each on 16 vCPUs (AMD EPYC, Intel Xeon).", "PBEsol single points that steer the search in the DFT code, 8 runs (141 atoms): 31 to 247 s each on 16 vCPUs (AMD EPYC, Intel Xeon).", "HSE06+D3(BJ) single point of a clean slab, with the search for lower states, in the DFT code (140 atoms): 36 s on one H200.", "HSE06+D3(BJ) states of a free atom in the DFT code (1 atoms): 29 s on 8 vCPUs (AMD EPYC).", "HSE06+D3(BJ) single point of a clean slab, for its band edges, in the DFT code (140 atoms): 9 s on one H200.", "HSE06+D3(BJ) single points, with the search for lower states, in the DFT code (141 atoms): 1,790 s on 32 vCPUs (AMD EPYC)."]}